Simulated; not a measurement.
{"formula": "CoAl3O6", "space_group": "R3", "property": "refractive index and optical absorption", "method": {"name": "r²SCAN+U by independent particles, moved to HSE06's gap, without excitons, local fields, phonons or spin–orbit coupling", "program": "dft"}, "notes": ["The onsets share the error of HSE06's gap. In our tests on eight compounds of Cr, Fe, Co or Ni without moments, HSE06's gap was always wider than the measured one, by 0.5 to 2.3 eV, about as much as it lay above plain r²SCAN's.", "Coordinates of k are in the reciprocal axes of the conventional cell.", "The remaining notes are on the crystal's structure and ground state.", "In a compound of low-spin Fe, Co or Ni without moments, the gap in r²SCAN+U can be too wide as well as too narrow."], "caution": "Some of these results are doubtful; see the notes after them.", "values": {"refractive_index_at_long_wavelengths": 1.93, "electronic_permittivity": 3.72, "refractive_index_at_589_nm": 1.97, "refractive_index_at_589_nm_by_polarisation": {"across c": 1.97, "along c": 1.96}, "birefringence_at_long_wavelengths": 0.005, "birefringence_at_589_nm": 0.006, "abbe_number": 31, "onset_of_direct_absorption_at_1_per_μm_eV": 4.82, "onset_above_band_gap_eV": 0.06, "onset_of_direct_absorption_at_10_per_μm_eV": 4.98, "direct_absorption_at_589_nm_per_μm": 0, "efficiency_of_an_ideal_solar_cell_0.5_μm_thick_by_direct_absorption_percent": 0.0}, "structure": {"cell": {"a": 4.764, "c": 12.998}, "sites": [["Co", "3a", 0, 0, 0], ["Al", "3a", 0, 0, 0.199], ["Al", "3a", 0, 0, 0.4934], ["Al", "3a", 0, 0, 0.6947], ["O", "9b", 0.0267, 0.6692, 0.7626], ["O", "9b", 0.0315, 0.3612, 0.2616]], "relaxed_in": "r²SCAN+U (U = 2.3 eV on Co)", "starting_structure": "a calculated one, made by putting other elements into a structure from the Materials Project or the Crystallography Open Database and relaxing it with the learned potential PET-OMat"}, "ground_state": {"method": "r²SCAN+U", "program": "dft", "energy_above_hull_meV_per_atom": 23, "magnetic_order": "none"}, "notes_on_the_results": {"notes": ["The shift to HSE06's gap, of 1.41 eV, is probably set by d or f levels. It would then be false for the other transitions, and this spectrum far from the real one.", "Every transition is moved up by 1.41 eV, which makes the least direct gap 4.81 eV, as in HSE06. The band gap in HSE06 is 4.77 eV, and without phonons nothing is absorbed between the two.", "The transition across r²SCAN+U's least direct gap, at a point near k = (0.14, 0.25, 0.88), is weak: its Kane energy 2|p|²/m is 0.03 eV, as a mean over polarisations (0.03 across c and 0.05 along c). No transition at that point up to 3.0 eV higher has a mean Kane energy of 1 eV.", "The polarisations' onsets lie close together: their spread, from where one reaches 1 per μm to where all do, is 0.01 eV.", "Up to 12 eV, the mean ε₂, smoothed, has peaks of 3.6 at 5.3 eV, 5.0 at 6.2 eV, 3.9 at 6.9 eV and 1.1 at 9.5 eV.", "If this gap lies between the filled and the empty d levels of Co, HSE06 may overstate it, since in pyrite it sets such levels over 1 eV farther apart than GW does (Zhang and Jiang, 2021, Front. Chem. 9, 747972). The onsets would then be too high, and the index too low."], "on_the_method": {"known_error": "In our test on pyrite, in which so large a shift was set by d levels, this method put the edge of absorption over 1 eV too high."}}, "run_times": {"this_property": ["HSE06 single point with band energies (10 atoms, 4×4×4 k-mesh, bands at 2 k-points): 8 s on 16 vCPUs (AMD EPYC).", "r²SCAN+U single point with independent-particle optics, 2 runs (10 atoms, 448 k-points): 19 s (1 k-point for the optics, 20 empty bands) and 4.5 min (28 empty bands) on 4 vCPUs (AMD EPYC).", "Together these used 21 vCPU-minutes."]}}